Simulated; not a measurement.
{"formula": "MgZrBi2", "space_group": "P4/mmm", "property": "orbital make-up of the electronic states", "method": {"name": "r²SCAN+rVV10, with Löwdin's projections of the states", "program": "our DFT code", "known_error": "In our tests on 61 crystals, our DFT code and VASP agreed within 0.05 eV on a centre and 1 point on a share nine times in ten, but another choice of orbitals often changes a share by 10 to 60% of itself, and typically moves a centre by 0.1 eV, or by 0.3 for an early metal's d and 0.7 for a metal's p."}, "notes": ["Our DFT code projects the states on free atoms' orbitals, made orthogonal by Löwdin's method, and our own script averages over energy, so counts and shares are approximate.", "A shell's centre is the mean energy of the middle 80% of its filled states, over all its element's atoms, and its marks are the means around their 10% and 90% points. Its count includes its share of the bonds, so a formally empty shell has one too.", "Energies are from the Fermi level, and states are counted down to −17 eV. A shell may have gaps between its marks, so its centre is a mean and needn't be a level. Weight in a distant band can pull a mark far out, and the centre too.", "Densities of states are of both spins, and are converged to about 5%, except beside narrow peaks and in dips. Those at the Fermi level are averaged over about 0.1 eV, so beside a steep edge they take in its tail.", "The rest of the states lies in shells that aren't named, such as most elements' outer s, or in no orbital, as between the atoms. Most metals' empty p shells aren't projected on, so their neighbours' counts and shares take in part of that weight.", "These states are calculated without spin–orbit coupling, which would split Bi 6p."], "values": {"filled_shells": {"Zr 4d": {"electrons_per_atom": 3.3, "centre_eV": -1.67, "lower_mark_eV": -6.0, "upper_mark_eV": -0.3}, "Bi 6s": {"electrons_per_atom": 1.8, "centre_eV": -11.24, "lower_mark_eV": -12.5, "upper_mark_eV": -6.6}, "Bi 6p": {"electrons_per_atom": 3.7, "centre_eV": -3.13, "lower_mark_eV": -5.7, "upper_mark_eV": -0.9}}, "states_at_the_fermi_level_per_eV_per_atom": 0.5, "mean_states_per_eV_per_atom_in_ranges_from_the_fermi_level": {"−1.5 to 0 eV": 0.63, "−0.3 to 0 eV": 0.56, "0 to 0.3 eV": 0.46, "0 to 1.5 eV": 0.51}, "shares_at_the_fermi_level_percent": {"Zr 4d": 53, "Bi 6p": 33, "Bi 6s": 3, "the rest": 11}, "states_at_the_fermi_level_per_eV_per_atom_of_its_element": {"Zr 4d": 1.05, "Bi 6s": 0.031, "Bi 6p": 0.32}}, "structure": {"cell": {"a": 3.89, "c": 6.554}, "sites": [["Mg", "1a", 0, 0, 0], ["Zr", "1b", 0, 0, 0.5], ["Bi", "2h", 0.5, 0.5, 0.2589]], "relaxed_in": "r²SCAN+rVV10", "starting_structure": "a calculated one from the Alexandria database"}, "ground_state": {"method": "r²SCAN+rVV10", "program": "our DFT code", "energy_above_hull_meV_per_atom": 132, "magnetic_order": "none"}, "notes_on_the_results": {"notes": ["Within 1.5 eV of the Fermi level the density of states, per eV and atom and averaged over about 0.1 eV, is highest (0.73) at −0.80 eV. Within 1.5 eV of the Fermi level it is lowest (0.42) at +0.45 eV."]}, "run_times": {"this_property": ["Our DFT code, r²SCAN+rVV10 single point with density of states (4 atoms, 486 k-points, 2,890-point k-mesh for the density of states): 44 s on 4 vCPUs (Intel Xeon)."]}}